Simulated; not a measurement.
{"formula": "Sr4PdPt2", "space_group": "Cm", "property": "relaxed structure and formation energy", "method": {"name": "r²SCAN", "program": "our DFT code", "known_error": "On alloys and other crystals with few anions or none in our tests, it missed measured formation enthalpies by 0.05 eV per atom and volumes by 1.5% on average. Its competing phases and elements may have used any of our builds. Put on one zero, their energies agreed within 0.13 meV per atom in nine of ten, but about one magnetic run in fifty ended in another state."}, "notes": ["A learned potential took the relaxation's first steps, and DFT finished it. No distortion of lower symmetry was looked for, except any that an order of spins or orbitals brings, so the crystal may be unstable against one.", "The values with spin–orbit coupling rest on a further run, with no atom moved. All the others leave it out. In our tests on six compounds, our DFT code and VASP differed by 0.01 eV per atom on average in the coupling's effect on the formation energy.", "The hull is built from a list of measured and predicted phases of these elements, in the same method. Most of those were relaxed by a learned potential and then loosely by DFT, which in a few left the potential's cell as it was.", "In our tests the cohesive energies of 22 transition metals missed by 0.4 eV per atom on average, and a compound carries its elements' errors in proportion.", "The states at the Fermi level are averaged over about 0.1 eV.", "A label such as Sr1 counts that element's sites, in the structure's order.", "The formation energy is relative to fcc Sr (ferromagnetic in r²SCAN, unlike the real metal; the moments lower that metal by about 8 meV per Sr atom), fcc Pd (ferromagnetic in r²SCAN, unlike the real metal; the moments lower that metal by about 10 meV per Pd atom) and fcc Pt.", "Our list of phases has no other structure of this formula, so none was compared."], "structure": {"cell": {"a": 11.99, "b": 9.214, "c": 8.153, "beta": 109.36}, "sites": [["Sr", "2a", 0, 0, 0], ["Sr", "2a", 0.0088, 0, 0.5157], ["Sr", "2a", 0.4952, 0, 0.9948], ["Sr", "2a", 0.5042, 0, 0.5157], ["Sr", "4b", 0.262, 0.246, 0.1417], ["Sr", "4b", 0.279, 0.2478, 0.6437], ["Pd", "2a", 0.7142, 0, 0.8676], ["Pd", "2a", 0.72, 0, 0.3618], ["Pt", "2a", 0.2168, 0, 0.8665], ["Pt", "2a", 0.2215, 0, 0.3664], ["Pt", "4b", 0.06, 0.2502, 0.7872]], "relaxed_in": "r²SCAN", "before_relaxation": {"source": "a calculated one from the Alexandria database", "space_group": "Cm", "cell": {"a": 12.043, "b": 9.28, "c": 8.194, "beta": 109.48}, "sites": [["Sr", "2a", 0, 0, 0], ["Sr", "2a", 0.0075, 0, 0.5151], ["Sr", "2a", 0.4954, 0, 0.9951], ["Sr", "2a", 0.5029, 0, 0.5154], ["Sr", "4b", 0.2639, 0.246, 0.1419], ["Sr", "4b", 0.2787, 0.2474, 0.6436], ["Pd", "2a", 0.7152, 0, 0.8679], ["Pd", "2a", 0.7175, 0, 0.3607], ["Pt", "2a", 0.2167, 0, 0.8666], ["Pt", "2a", 0.2194, 0, 0.3642], ["Pt", "4b", 0.0595, 0.2502, 0.787]]}}, "values": {"formation_energy_eV_per_atom": -0.707, "energy_above_hull_meV_per_atom": 44, "cohesive_energy_eV_per_atom": 3.94, "band_gap_eV": 0.0, "states_at_fermi_level_per_eV_per_atom": 0.37, "unenhanced_sommerfeld_coefficient_mJ_per_K2_per_mol_of_atoms": 0.88, "density_g_per_cm3": 6.62, "volume_Å3_per_atom": 30.35, "magnetic_order": "none", "formation_energy_with_spin_orbit_eV_per_atom": -0.666, "band_gap_with_spin_orbit_eV": 0.0, "states_at_fermi_level_with_spin_orbit_per_eV_per_atom": 0.38, "dimensions_of_bonding": 3, "is_polar": true, "nearest_neighbours_Å": {"Pd–Pt": 2.89, "Pt–Pt": 2.91, "Sr–Pt": 3.05, "Sr–Pd": 3.09}, "neighbours": {"Sr1": "4 Pt (2 at 3.11, 1 at 3.13 and 1 at 3.27 Å), 1 Pd at 3.23 Å and 5 Sr (2 at 3.73, 2 at 3.97 and 1 at 3.99 Å)", "Sr2": "4 Pt (3 at 3.11 and 1 at 3.17 Å) and 1 Pd at 3.27 Å", "Sr3": "3 Pt (2 at 3.11 and 1 at 3.15 Å), 2 Pd at 3.13 and 3.30 Å and 5 Sr (2 at 3.82, 2 at 3.90 and 1 at 3.94 Å)", "Sr4": "3 Pt (2 at 3.11 and 1 at 3.20 Å) and 2 Pd at 3.13 and 3.23 Å", "Sr5": "3 Pt (1 at 3.05, 1 at 3.10 and 1 at 3.11 Å), 2 Pd at 3.09 and 3.15 Å and 2 Sr at 3.73 and 3.82 Å", "Sr6": "4 Pt at 3.13 to 3.21 Å, 2 Pd at 3.18 and 3.21 Å and 8 Sr at 3.82 to 4.13 Å", "Pd1": "2 Pt at 2.89 Å and 7 Sr at 3.13 to 3.23 Å", "Pd2": "7 Sr at 3.09 to 3.30 Å", "Pt1": "2 Pt at 2.91 Å and 7 Sr at 3.11 to 3.16 Å", "Pt2": "7 Sr at 3.05 to 3.27 Å", "Pt3": "1 Pd at 2.89 Å, 1 Pt at 2.91 Å and 7 Sr at 3.10 to 3.21 Å"}, "lowest_mixture_of_other_formulas": [{"formula": "Sr3Pt2", "space_group": "R-3", "share_of_atoms": 0.714, "formation_energy_eV_per_atom": -0.808, "structure_is_from": "the Materials Project"}, {"formula": "SrPd", "space_group": "Cmcm", "share_of_atoms": 0.286, "formation_energy_eV_per_atom": -0.606, "structure_is_from": "the Materials Project"}], "energy_above_that_mixture_meV_per_atom": 44}, "notes_on_the_results": {"notes": ["No lower state came from starting with parallel spins. The relaxation ended with a net 0.26 μB in its cell of 14 atoms, which counts as only a trace, so the final run had no spin."]}, "run_times": {"relaxation_and_ground_state": ["The learned potential PET-MAD, first guess at the structure, which DFT may not use (14 atoms): 12 s on 4 vCPUs (Intel Xeon).", "Our DFT code, r²SCAN single point, 2 runs (14 atoms): 39 s (24 k-points, spin-polarised) and 40 s (90 k-points, light settings) on 4 vCPUs.", "Our DFT code, r²SCAN single point, 3 runs (14 atoms): from 19 s to 39 s (both of those: 90 k-points, spin-polarised, light settings) on 16 vCPUs, summing to 84 s.", "Our DFT code, r²SCAN relaxation (14 atoms, 105 k-points, spin-polarised, 4 steps): 73 s on 16 vCPUs (AMD EPYC).", "Our DFT code, r²SCAN single point with band energies (14 atoms, 147 k-points, bands at 172 k-points): 45 s on 16 vCPUs (AMD EPYC).", "Our DFT code, r²SCAN single point with density of states (14 atoms, 48 k-points, 384-point k-mesh for the density of states): 20 s on 16 vCPUs (AMD EPYC).", "Our DFT code, r²SCAN+SOC single point with density of states (14 atoms, 48 k-points, 384-point k-mesh for the density of states): 93 s on 16 vCPUs (AMD EPYC).", "Together these used 90 vCPU-minutes."]}}